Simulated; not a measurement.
{"formula": "Ca2LuNbO6", "space_group": "P2_1/c", "property": "infrared spectrum", "method": {"name": "r²SCAN, from the harmonic vibrations at Γ and the Born charges", "program": "dft", "known_error": "In our tests of r²SCAN on 200 measured infrared and Raman lines of 41 crystals, half of the frequencies were within 1.6% and nine in ten within 7%, soft ones worst, but no intensity was compared with a measurement."}, "notes": ["By symmetry, the optical modes are 12Ag + 12Bg, seen in Raman spectra alone; and 17Au + 16Bu, seen in infrared spectra alone.", "Only a few kinds of bond are examined in naming a mode's motion, so it may also stretch others.", "The lines are at their harmonic, transverse frequencies. Stability away from Γ wasn't calculated. Intensities are areas, averaged over directions and for a mole of the formula as it's written. A relative one has the largest as 100, and is null where symmetry forbids the line. Brackets give the direction of the field that is absorbed. Only the main shares of the kinetic energy are given.", "The remaining notes are on the crystal's structure and ground state.", "In a wide-gap oxide of Ti, V, Nb, Ta, Mo or W, the gap in r²SCAN is typically 0 to 15% below the measured edge of absorption, by our tests."], "caution": "Some of these results are doubtful; see the notes after them.", "structure": {"cell": {"a": 5.552, "b": 5.766, "c": 9.719, "beta": 124.76}, "sites": [["Ca", "4e", 0.2623, 0.054, 0.7477], ["Lu", "2a", 0, 0, 0], ["Nb", "2d", 0.5, 0, 0.5], ["O", "4e", 0.1546, 0.0432, 0.2634], ["O", "4e", 0.2637, 0.6876, 0.0538], ["O", "4e", 0.3785, 0.213, 0.0617]], "relaxed_in": "r²SCAN", "starting_structure": "a calculated one from the Open Quantum Materials Database"}, "values": {"infrared_active_lines": 33, "strongest_line_cm-1": 328, "its_intensity_km_per_mol": 1378, "total_intensity_km_per_mol": 12118, "highest_polar_longitudinal_frequency_cm-1": 726, "lines": [{"frequency_cm-1": 84, "symmetry": "Bu (⊥ b)", "relative_intensity": 24, "raman_active": false, "kinetic_energy": "Lu 45%, O 37%"}, {"frequency_cm-1": 87, "symmetry": "Au (∥ b)", "relative_intensity": 0, "raman_active": false, "kinetic_energy": "Lu 60%, O 19%, Nb 15%"}, {"frequency_cm-1": 108, "symmetry": "Au (∥ b)", "relative_intensity": 2, "raman_active": false, "kinetic_energy": "Lu 59%, Nb 19%"}, {"frequency_cm-1": 113, "symmetry": "Au (∥ b)", "relative_intensity": 5, "raman_active": false, "kinetic_energy": "Lu 39%, Ca 25%, Nb 21%"}, {"frequency_cm-1": 120, "symmetry": "Bu (⊥ b)", "relative_intensity": 29, "raman_active": false, "kinetic_energy": "Lu 38%, O 32%, Ca 27%"}, {"frequency_cm-1": 129, "symmetry": "Bu (⊥ b)", "relative_intensity": 7, "raman_active": false, "kinetic_energy": "Ca 45%, Nb 39%"}, {"frequency_cm-1": 140, "symmetry": "Ag", "relative_intensity": null, "raman_active": true, "kinetic_energy": "O 64%, Ca 36%"}, {"frequency_cm-1": 155, "symmetry": "Ag", "relative_intensity": null, "raman_active": true, "kinetic_energy": "Ca 65%, O 35%"}, {"frequency_cm-1": 160, "symmetry": "Au (∥ b)", "relative_intensity": 0, "raman_active": false, "kinetic_energy": "Ca 69%"}, {"frequency_cm-1": 165, "symmetry": "Bg", "relative_intensity": null, "raman_active": true, "kinetic_energy": "O 65%, Ca 35%"}, {"frequency_cm-1": 168, "symmetry": "Bu (⊥ b)", "relative_intensity": 30, "raman_active": false, "kinetic_energy": "Lu 47%, Ca 25%, O 18%"}, {"frequency_cm-1": 175, "symmetry": "Au (∥ b)", "relative_intensity": 40, "raman_active": false, "kinetic_energy": "O 41%, Nb 26%, Lu 18%"}, {"frequency_cm-1": 175, "symmetry": "Bu (⊥ b)", "relative_intensity": 43, "raman_active": false, "kinetic_energy": "Lu 50%, O 25%"}, {"frequency_cm-1": 180, "symmetry": "Au (∥ b)", "relative_intensity": 0, "raman_active": false, "kinetic_energy": "O 39%, Lu 31%, Ca 22%"}, {"frequency_cm-1": 184, "symmetry": "Bu (⊥ b)", "relative_intensity": 44, "raman_active": false, "kinetic_energy": "O 54%, Ca 32%"}, {"frequency_cm-1": 189, "symmetry": "Ag", "relative_intensity": null, "raman_active": true, "kinetic_energy": "Ca 93%"}, {"frequency_cm-1": 191, "symmetry": "Au (∥ b)", "relative_intensity": 0, "raman_active": false, "kinetic_energy": "O 42%, Ca 35%"}, {"frequency_cm-1": 195, "symmetry": "Bg", "relative_intensity": null, "raman_active": true, "kinetic_energy": "Ca 77%, O 23%"}, {"frequency_cm-1": 216, "symmetry": "Bg", "relative_intensity": null, "raman_active": true, "kinetic_energy": "Ca 54%, O 46%"}, {"frequency_cm-1": 223, "symmetry": "Bg", "relative_intensity": null, "raman_active": true, "kinetic_energy": "Ca 53%, O 47%"}, {"frequency_cm-1": 232, "symmetry": "Au (∥ b)", "relative_intensity": 24, "raman_active": false, "kinetic_energy": "Ca 35%, Nb 34%, O 24%"}, {"frequency_cm-1": 249, "symmetry": "Bg", "relative_intensity": null, "raman_active": true, "kinetic_energy": "Ca 52%, O 48%"}, {"frequency_cm-1": 251, "symmetry": "Bu (⊥ b)", "relative_intensity": 2, "raman_active": false, "kinetic_energy": "Ca 42%, O 25%, Nb 23%"}, {"frequency_cm-1": 251, "symmetry": "Au (∥ b)", "relative_intensity": 10, "raman_active": false, "kinetic_energy": "O 84%"}, {"frequency_cm-1": 261, "symmetry": "Ag", "relative_intensity": null, "raman_active": true, "kinetic_energy": "Ca 73%, O 27%"}, {"frequency_cm-1": 271, "symmetry": "Ag", "relative_intensity": null, "raman_active": true, "kinetic_energy": "O 80%, Ca 20%"}, {"frequency_cm-1": 280, "symmetry": "Au (∥ b)", "relative_intensity": 52, "raman_active": false, "kinetic_energy": "O 65%, Nb 20%"}, {"frequency_cm-1": 282, "symmetry": "Bu (⊥ b)", "relative_intensity": 6, "raman_active": false, "kinetic_energy": "O 53%, Nb 30%, Ca 16%"}, {"frequency_cm-1": 292, "symmetry": "Bu (⊥ b)", "relative_intensity": 11, "raman_active": false, "kinetic_energy": "O 51%, Nb 24%, Ca 24%"}, {"frequency_cm-1": 313, "symmetry": "Au (∥ b)", "relative_intensity": 61, "raman_active": false, "kinetic_energy": "Nb 43%, O 32%, Ca 19%"}, {"frequency_cm-1": 324, "symmetry": "Ag", "relative_intensity": null, "raman_active": true, "kinetic_energy": "O 91%"}, {"frequency_cm-1": 324, "symmetry": "Au (∥ b)", "relative_intensity": 0, "raman_active": false, "kinetic_energy": "O 67%, Nb 15%"}, {"frequency_cm-1": 325, "symmetry": "Bg", "relative_intensity": null, "raman_active": true, "kinetic_energy": "O 82%, Ca 18%"}, {"frequency_cm-1": 328, "symmetry": "Bu (⊥ b)", "relative_intensity": 100, "raman_active": false, "kinetic_energy": "O 54%, Nb 38%"}, {"frequency_cm-1": 343, "symmetry": "Bu (⊥ b)", "relative_intensity": 95, "raman_active": false, "kinetic_energy": "O 57%, Nb 24%"}, {"frequency_cm-1": 363, "symmetry": "Bu (⊥ b)", "relative_intensity": 28, "raman_active": false, "kinetic_energy": "O 79%"}, {"frequency_cm-1": 375, "symmetry": "Ag", "relative_intensity": null, "raman_active": true, "kinetic_energy": "O 96%"}, {"frequency_cm-1": 390, "symmetry": "Bg", "relative_intensity": null, "raman_active": true, "kinetic_energy": "O 95%"}, {"frequency_cm-1": 401, "symmetry": "Au (∥ b)", "relative_intensity": 10, "raman_active": false, "kinetic_energy": "O 63%, Nb 24%"}, {"frequency_cm-1": 410, "symmetry": "Bu (⊥ b)", "relative_intensity": 1, "raman_active": false, "kinetic_energy": "O 74%"}, {"frequency_cm-1": 437, "symmetry": "Bg", "relative_intensity": null, "raman_active": true, "kinetic_energy": "O 98%"}, {"frequency_cm-1": 439, "symmetry": "Ag", "relative_intensity": null, "raman_active": true, "kinetic_energy": "O 100%"}, {"frequency_cm-1": 445, "symmetry": "Ag", "relative_intensity": null, "raman_active": true, "kinetic_energy": "O 100%"}, {"frequency_cm-1": 448, "symmetry": "Au (∥ b)", "relative_intensity": 0, "raman_active": false, "kinetic_energy": "O 92%"}, {"frequency_cm-1": 475, "symmetry": "Bg", "relative_intensity": null, "raman_active": true, "kinetic_energy": "O 100%"}, {"frequency_cm-1": 487, "symmetry": "Bu (⊥ b)", "relative_intensity": 20, "raman_active": false, "kinetic_energy": "O 96%", "motion": "stretches Nb–O"}, {"frequency_cm-1": 499, "symmetry": "Au (∥ b)", "relative_intensity": 85, "raman_active": false, "kinetic_energy": "O 97%", "motion": "stretches Nb–O"}, {"frequency_cm-1": 508, "symmetry": "Bu (⊥ b)", "relative_intensity": 67, "raman_active": false, "kinetic_energy": "O 97%", "motion": "stretches Nb–O"}, {"frequency_cm-1": 512, "symmetry": "Au (∥ b)", "relative_intensity": 11, "raman_active": false, "kinetic_energy": "O 88%", "motion": "stretches Nb–O"}, {"frequency_cm-1": 533, "symmetry": "Bu (⊥ b)", "relative_intensity": 70, "raman_active": false, "kinetic_energy": "O 96%", "motion": "stretches Nb–O"}, {"frequency_cm-1": 536, "symmetry": "Au (∥ b)", "relative_intensity": 2, "raman_active": false, "kinetic_energy": "O 88%", "motion": "stretches Nb–O"}, {"frequency_cm-1": 549, "symmetry": "Ag", "relative_intensity": null, "raman_active": true, "kinetic_energy": "O 100%", "motion": "stretches Nb–O"}, {"frequency_cm-1": 562, "symmetry": "Bg", "relative_intensity": null, "raman_active": true, "kinetic_energy": "O 100%", "motion": "stretches Nb–O"}, {"frequency_cm-1": 568, "symmetry": "Ag", "relative_intensity": null, "raman_active": true, "kinetic_energy": "O 100%", "motion": "stretches Nb–O"}, {"frequency_cm-1": 692, "symmetry": "Bg", "relative_intensity": null, "raman_active": true, "kinetic_energy": "O 98%", "motion": "stretches Nb–O"}, {"frequency_cm-1": 769, "symmetry": "Bg", "relative_intensity": null, "raman_active": true, "kinetic_energy": "O 100%", "motion": "stretches Nb–O"}, {"frequency_cm-1": 777, "symmetry": "Ag", "relative_intensity": null, "raman_active": true, "kinetic_energy": "O 100%", "motion": "stretches Nb–O"}]}, "ground_state": {"method": "r²SCAN", "program": "dft", "energy_above_hull_meV_per_atom": 0, "magnetic_order": "none"}, "notes_on_the_results": {"notes": ["The second strongest line, at 343 cm⁻¹, is 95% as strong as the strongest, so a small error could make them change places.", "The Born charges, as means over directions and each element's atoms, are 2.43 for Ca, 4.40 for Lu, 6.81 for Nb and −2.68 for O. A line's dipole needn't follow from the mean Born charges, since their principal values run from −4.45 to −1.70 for O.", "The remaining notes are on the crystal's structure and ground state.", "Learned potentials relaxed some other structures of this formula and put them higher, and DFT didn't calculate them, so one may still be lower."]}, "run_times": {"this_property": ["r²SCAN DFPT Γ-point phonons, permittivity and Born charges with their ground state (20 atoms, 36 k-points, further k-points of its own for the field's response): 49 s on 16 vCPUs (AMD EPYC)."]}}